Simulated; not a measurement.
{"formula": "Ba2ScF8", "space_group": "C2/m", "property": "Bader charges", "method": {"name": "r²SCAN, with Bader's analysis of the density", "program": "our DFT code", "known_error": "In our tests on over 100 crystals, our DFT code's and VASP's mean charges of an element differed by 0.01 e in the median, and by about 0.3 e at most, in perchlorates, where our DFT code's match a calculation with all the electrons."}, "notes": ["Sites are numbered by element in the order of the structure's list, and are given only where an element's atoms differ by 0.05 e or more.", "A Bader charge is not an oxidation state: in a salt it's usually smaller, and in an alloy it also counts how the atoms share the space.", "Our own script averages the atoms' charges, and gives any maximum of the density on a bond between two like atoms of a non-metal or metalloid to those atoms.", "The remaining notes are on the crystal's structure and ground state.", "Where the moments lie on non-metals, the gap in r²SCAN can be far narrower than a hybrid functional's.", "r²SCAN can choose the wrong magnetic order, or give one to a crystal that really has none."], "caution": "The crystal's structure or ground state is in some doubt; see the notes after the results.", "structure": {"cell": {"a": 15.322, "b": 4.324, "c": 5.323, "beta": 109.93}, "sites": [["Ba", "4i", 0.3272, 0, 0.317], ["Sc", "2a", 0, 0, 0], ["F", "4i", 0.0843, 0, 0.3795], ["F", "4i", 0.1173, 0, 0.9175], ["F", "4i", 0.2773, 0, 0.7526], ["F", "4i", 0.4963, 0, 0.1748]], "relaxed_in": "r²SCAN", "starting_structure": "a calculated one from the Alexandria database"}, "values": {"mean_charges_e": {"Ba": 1.74, "Sc": 2.26, "F": -0.72}, "charges_of_unlike_sites_e": {"F1": -0.78, "F2": -0.79, "F3": -0.84, "F4": -0.45}, "mean_basin_volumes_Å3": {"Ba": 23.0, "Sc": 8.2, "F": 13.9}}, "ground_state": {"method": "r²SCAN", "program": "our DFT code", "energy_above_hull_meV_per_atom": 111, "magnetic_order": "ferromagnetic", "kind_of_order_is_decided_in_this_method": false}, "notes_on_the_results": {"notes": ["The remaining notes are on the crystal's structure and ground state.", "The magnetic order is undecided, since the lowest states are too close to rank with confidence.", "The gap depends on the order: in r²SCAN and on the same k-points, another state, with opposed spins and no net moment, has a gap that is 0.15 eV wider."]}, "run_times": {"this_property": ["Our DFT code, r²SCAN single point with Bader charges (11 atoms, 240 k-points, spin-polarised): 17 s on 16 vCPUs (AMD EPYC)."]}}